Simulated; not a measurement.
{"formula": "Zr3O2", "space_group": "R-3c", "property": "core-level binding energy in X-ray photoemission", "of": {"line": "O 1s"}, "method": {"name": "HSE06 without the valence electrons' spin–orbit coupling, with a core electron lifted to the Fermi level on one atom in a supercell of 40 atoms, and the valence electrons relaxed (ΔSCF)", "program": "dft", "known_error": "In our tests without moments, this calculation in HSE06 missed 25 measured lines of B to Ti by 0.45 eV on average, mostly on the low side."}, "notes": ["The energies are the calculation's own, with no measured line to set their scale. In the supercell, the DFT code's search for a lower state of the electrons was off. Satellites, vibrations and surfaces are left out."], "structure": {"cell": {"a": 5.603, "c": 15.866}, "sites": [["Zr", "18e", 0.3312, 0, 0.25], ["O", "12c", 0, 0, 0.1627]], "relaxed_in": "r²SCAN", "starting_structure": "a calculated one from the Alexandria database"}, "values": {"binding_energy_from_the_fermi_level_eV": 531.32, "counted_from": "the Fermi level"}, "ground_state": {"method": "r²SCAN", "program": "dft", "energy_above_hull_meV_per_atom": 64, "magnetic_order": "none"}, "notes_on_the_results": {"notes": ["The same calculation in plain r²SCAN gives 531.90 eV. Part of that difference is the core's own, and alike in all of the element's crystals."]}, "run_times": {"this_property": ["HSE06 single point (10 atoms, 200 k-points): 71 s on 16 vCPUs (Intel Xeon).", "HSE06 ΔSCF core-level binding energy from a ground state and a spin-polarised core-hole run (40 atoms, 50 k-points): 16 min on 32 vCPUs (Intel Xeon).", "r²SCAN single point (10 atoms, 200 k-points): 7 s on 4 vCPUs (Intel Xeon).", "r²SCAN ΔSCF core-level binding energy from a ground state and a spin-polarised core-hole run (40 atoms, 50 k-points): 86 s on 16 vCPUs (Intel Xeon).", "Together these used 9.4 vCPU-hours."]}}